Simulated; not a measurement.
{"title": "The resistivity that dilute Al adds to MoSi2", "method": "Plane-wave PAW DFT in our DFT code, at 570 eV with a Fermi–Dirac smearing of 0.1 eV. In a small cell of 81 sites, r²SCAN relaxed each defect from one or more shaken starts with no symmetry, and the lowest end was searched for lower electronic and magnetic states in each functional but LAK, which is run without spin, and only where r²SCAN finds no moment. A moment that gains under 0.01 eV is dropped. That form, and up to two within 0.2 eV of it, were then relaxed with their symmetry held in a large cell of 225 sites at the crystal's own lattice, which chose between them. The resistivity is that of a lone defect in the infinite metal, to all orders in the large cell's self-consistent potential (on 4×4×4 k-points), and is averaged over its equivalent sites and orientations. One at.% is one defect for each 100 of the crystal's atoms. PBEsol, RPBE and LAK take the same structure, scaled to their own volume of the crystal. It's the cold, dilute limit, with no phonons, clusters or Kondo effect, and with no spin–orbit coupling unless that is named.", "our tests": "In our r²SCAN tests on about ten symmetric defects in six good metals, a denser mesh or a smearing of 0.04 eV changed the resistivity by at most 2%, and a cell of half the size by at most 4% (or 5% for one very weak scatterer). On 28 impurities' places, about twice as many fresh starts of the same kinds found nothing lower by more than about 0.01 eV, but other kinds of start often did. The functionals' spread is no bound on the error. Where H, B, C, N, O, F, P, S, Cl or Ar stands for a host atom, it was also searched from farther off that site. That found a lower form or pair at about one site in five, as their records say. Other guests had that search only in a few roomy hosts. About 600 of the searched sites also had a wider search in VASP, which led to a still lower form or pair at about 4% of them, so some of the rest probably have one too.", "lab check": "This method passed its lab check on elemental metals. The main method differed from the measured residual resistivities of 67 solutes and vacancies, in 12 elemental metals, by 30% on average, where our limit for passing is 35%. The 6 vacancies were off by a factor of 1.6 on average (5 too high), and the 12 solutes in cobalt by a factor of 1.6 on average (11 too low). The worst was a magnetic solute, too low by a factor of 4.9 in r²SCAN, but within a quarter in three other functionals. The main method differed from 6 less certain values, among them Ru's only two, by a factor of 2.3 on average. We found no measurement for Rh, Ir or a compound.", "host": {"formula": "MoSi2", "structure": "C11b", "space group": "I4/mmm (139)", "a, b and c in r²SCAN, Å": [3.202, 3.202, 7.819]}, "defects": [{"defect": "Al on the Mo site", "the added resistivity in the dilute limit, in µΩ·cm per at.%, as a mean over directions": {"r²SCAN": 201.0, "PBEsol": 176.0, "RPBE": 184.0, "LAK": 234.0}, "the methods' range, as % of their mean": 29, "that resistivity along each axis, in r²SCAN": {"a": 269.0, "c": 65.4}, "that resistivity from the small cell, in r²SCAN": {"relaxed": 320.0, "with the host's atoms left on their sites": 360.0}, "the relaxed defect, in r²SCAN": {"nearest atoms' distances from it, Å (and those of their sites in the perfect crystal)": ["2 Si at 2.65 (2.62)", "8 Si at 2.68 (2.60)", "4 Mo at 3.18 (3.20)"], "largest move of a host atom, Å": 0.08, "swelling of the crystal at a fixed number of sites, Å³, from the stress": 3.5, "Bader charge, e": 2.01, "host atoms' median Bader charges, e": {"Mo": 0.15, "Si": -0.08}}, "search": {"starts": 1}, "doubts": ["Some of these results are doubtful; see the notes after them."], "notes_on_the_results": {"doubts": ["Defects add very much in this crystal, as they do in semimetals. The value is only the slope at vanishing concentration, with the pure, cold crystal's Fermi level. A whole at.% would shift and blur the bands, and may add far less, as it may at room temperature.", "The small cell's value is 59% higher, so the large one's may not have converged.", "Its r²SCAN energy of formation is about 0.3 eV lower than in the small cell, and so may not have converged.", "In r²SCAN, PBEsol, RPBE and LAK the program warns that the defect's disturbance fills the supercell."]}}, {"defect": "Al on the Si site", "the added resistivity in the dilute limit, in µΩ·cm per at.%, as a mean over directions": {"r²SCAN": 13.9, "PBEsol": 10.2, "RPBE": 11.4, "LAK": 19.8}, "the methods' range, as % of their mean": 69, "that resistivity along each axis, in r²SCAN": {"a": 14.4, "c": 13.0}, "that resistivity from the small cell, in r²SCAN": {"relaxed": 24.5, "with the host's atoms left on their sites": 28.6}, "the relaxed defect, in r²SCAN": {"nearest atoms' distances from it, Å (and those of their sites in the perfect crystal)": ["1 Si at 2.58 (2.60)", "4 Si at 2.62 (2.62)", "1 Mo at 2.64 (2.60)", "4 Mo at 2.66 (2.62)", "4 Si at 3.18 (3.20)"], "largest move of a host atom, Å": 0.04, "swelling of the crystal at a fixed number of sites, Å³, from the stress": 2.3, "Bader charge, e": 1.96, "host atoms' median Bader charges, e": {"Mo": 0.15, "Si": -0.08}}, "search": {"starts": 1}, "doubts": ["Some of these results are doubtful; see the notes after them."], "notes_on_the_results": {"doubts": ["Defects add very much in this crystal, as they do in semimetals. The value is only the slope at vanishing concentration, with the pure, cold crystal's Fermi level. A whole at.% would shift and blur the bands, and may add far less, as it may at room temperature.", "The small cell's value is 76% higher, so the large one's may not have converged.", "In r²SCAN, PBEsol, RPBE and LAK the program warns that the defect's disturbance fills the supercell."]}}], "where it sits": {"about": "Each place's energy over the lowest one's, in eV, with any host atom that it replaces returned to the crystal. Vibrations are left out, and this doesn't say how much dissolves. The energies depend on the host's chemical potentials, and are given at the two outer bounds, where one of its own point defects costs nothing. A compound that forms a second phase first can stop an eV or more short of either. A functional is left out if those defects lack it, or if in it they would form by themselves. A place that is lowest at both bounds is lowest at any composition, and otherwise these don't settle it.", "at the bound that is rich in Mo": {"on the Mo site": {"r²SCAN": 7.43, "PBEsol": 7.14, "RPBE": 6.81}, "on the Si site": {"r²SCAN": 0.0, "PBEsol": 0.0, "RPBE": 0.0}}, "at the bound that is rich in Si": {"on the Mo site": {"r²SCAN": 0.0, "PBEsol": 0.0, "RPBE": 0.0}, "on the Si site": {"r²SCAN": 1.43, "PBEsol": 1.49, "RPBE": 1.22}}, "halfway between those": {"on the Mo site": {"r²SCAN": 3.0, "PBEsol": 2.82, "RPBE": 2.79}, "on the Si site": {"r²SCAN": 0.0, "PBEsol": 0.0, "RPBE": 0.0}}}, "series": ["The resistivity of Al in place of an atom in conductors for wiring (those whose own defects typically add over 60 µΩ·cm per at.%)", "The resistivity of foreign atoms on the Mo site of MoSi2", "The resistivity of foreign atoms on the Si site of MoSi2"], "structures, in r²SCAN": {"crystal": {"primitive vectors, Å": [[0.0, -3.2017, 0.0], [-3.2017, 0.0, 0.0], [1.6009, -1.6009, -3.9094]], "atoms, Å": ["Mo 0 0 0", "Si -1.6009 -1.6009 -1.288", "Si 0 -3.2017 -2.6215"], "supercell, in primitive vectors": [[0, 5, 0], [-5, 0, 0], [-4, 4, 3]]}, "Al on the Mo site": {"place in the crystal, Å": [0.0, 0.0, 0.0], "nearest atoms, from there": ["Al 0 0 0", "Si 0 0 2.653", "Si 0 0 -2.653", "Si 1.66 1.66 1.3", "Si -1.66 1.66 1.3", "Si 1.66 -1.66 1.3", "Si -1.66 -1.66 1.3", "Si -1.66 1.66 -1.3", "Si 1.66 1.66 -1.3", "Si -1.66 -1.66 -1.3", "Si 1.66 -1.66 -1.3", "Mo 0 -3.176 0", "Mo 0 3.176 0", "Mo -3.176 0 0", "Mo 3.176 0 0", "Si 0 3.211 2.62", "Si -3.211 0 2.62", "Si 3.211 0 2.62", "Si 0 -3.211 2.62", "Si 0 3.211 -2.62", "Si -3.211 0 -2.62", "Si 3.211 0 -2.62", "Si 0 -3.211 -2.62"]}, "Al on the Si site": {"place in the crystal, Å": [-1.601, -1.601, -1.288], "nearest atoms, from there": ["Al 0 0 -0.023", "Si 0 0 2.554", "Si 1.599 1.599 -1.34", "Si -1.599 1.599 -1.34", "Si 1.599 -1.599 -1.34", "Si -1.599 -1.599 -1.34", "Mo 1.626 -1.626 1.313", "Mo -1.626 -1.626 1.313", "Mo 1.626 1.626 1.313", "Mo -1.626 1.626 1.313", "Mo 0 0 -2.661", "Si 0 -3.178 0.004", "Si 0 3.178 0.004", "Si -3.178 0 0.004", "Si 3.178 0 0.004", "Si 0 3.202 2.581", "Si 3.202 0 2.581", "Si -3.202 0 2.581", "Si 0 -3.202 2.581", "Mo 0 3.208 -2.627", "Mo -3.208 0 -2.627", "Mo 3.208 0 -2.627", "Mo 0 -3.208 -2.627"]}}, "run_times": ["r²SCAN relaxation of the perfect crystal in our DFT code (3 atoms): 12 s on 8 vCPUs (AMD EPYC).", "r²SCAN relaxations from several starts, without symmetry, in our DFT code, 2 runs (81 atoms): 307 to 335 s each on 16 vCPUs (AMD EPYC).", "r²SCAN search for lower electronic states in our DFT code, 2 runs (81 atoms): 277 to 367 s each on 16 vCPUs (AMD EPYC, Intel Xeon).", "PBEsol stresses of the perfect crystal, for its volume, in our DFT code (3 atoms): 15 s on 8 vCPUs (AMD EPYC).", "PBEsol search for lower electronic states in our DFT code, 2 runs (81 atoms): 104 to 168 s each on 16 vCPUs (AMD EPYC).", "RPBE stresses of the perfect crystal, for its volume, in our DFT code (3 atoms): 17 s on 8 vCPUs (AMD EPYC).", "RPBE search for lower electronic states in our DFT code, 2 runs (81 atoms): 108 to 145 s each on 16 vCPUs (AMD EPYC).", "r²SCAN relaxation in our DFT code, 2 runs (225 atoms): 89 to 151 s each on 16 vCPUs (AMD EPYC).", "r²SCAN residual resistivity in our DFT code, 6 runs (81 to 225 atoms): 74 to 577 s each on 16 vCPUs (AMD EPYC, Intel Xeon).", "PBEsol residual resistivity in our DFT code, 2 runs (225 atoms): 188 to 426 s each on 16 vCPUs (AMD EPYC).", "RPBE residual resistivity in our DFT code, 2 runs (225 atoms): 197 to 511 s each on 16 vCPUs (AMD EPYC).", "LAK stresses of the perfect crystal, for its volume, in our DFT code (3 atoms): 19 s on 8 vCPUs (AMD EPYC).", "LAK residual resistivity in our DFT code, 2 runs (225 atoms): 218 to 428 s each on 16 vCPUs (AMD EPYC).", "r²SCAN single point on the perfect supercell in our DFT code, 2 runs (81 to 225 atoms): 13 to 53 s each on 16 vCPUs (AMD EPYC).", "PBEsol single point on the perfect supercell in our DFT code (225 atoms): 41 s on 16 vCPUs (AMD EPYC).", "RPBE single point on the perfect supercell in our DFT code (225 atoms): 43 s on 16 vCPUs (AMD EPYC).", "r²SCAN stresses of the perfect crystal, for its volume, in our DFT code (3 atoms): 15 s on 8 vCPUs (AMD EPYC)."]}